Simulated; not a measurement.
{"material": "W(110) on Ti-ended Ti₂SC(0001) (211 MAX structure)", "family": "metal films on conducting carbides and nitrides", "design": {"metal": "W(110)", "substrate": "Ti2SC(0001):Ti"}, "interface": "W(110) on Ti-ended Ti₂SC(0001) (211 MAX structure)", "metal_structure": "bcc", "model": "A clean film on a clean face, at 0 K. It is strained to a common cell with at least six of its atoms to a layer, and never to a smaller one or a multiple of that, even where the two lattices match, so it usually meets the face at many different sites. The work of adhesion is the work to part them, or twice the metal's surface energy if that is less. The contact angle follows from it by the Young–Dupré equation.", "method": "r²SCAN+rVV10 with PAW at 450 eV, in the DFT code. The learned potential PET-MAD searched for the face's reconstruction and the film's placing, and DFT relaxed the lowest that it found, with the ceramic's lower half held and the film's outer layers rigid. There is no dipole correction. Each material's crystal and surface energy, and an insulator's band edges, were calculated once beforehand, and aren't among this design's timed runs.", "check_against_measurements": {"summary": "The work of adhesion was compared with published wetting, mostly read at second hand (Samsonov 1980, Xiao 1996, Nicholas 1998, Frage 2002, and others). Nearly all is of liquid drops, whose works were divided by 0.78, the median ratio of the liquids' measured tensions to the calculated surface energies. Only six pairs on these crystals were scored, too few for a verdict. Changes between Ag, Cu, Co and Ni on TiN were 0.89 J/m² off, against 1.68 for predicting none. The one change of substrate was 2.7 J/m² off, against a single doubtful angle for Co on ZrN, so the least change is supported only for a change of metal. On TiN and TiC, Ag, Cu, Co and Sn came out 0.5 to 1.2 J/m² too high. Pairs that reacted in the laboratory or were disputed were left out, though some are allowed here, such as Co on TiC. The angle was not scored, and the height is unchecked. Those six are all on the rock salt structure. Two that were found later, Cu on Mo₂C and Ag on Ti₂SnC, were missed by 0.1 and 0.2 J/m². The second was calculated to wet fully, so its value is just twice silver's surface energy. The other structures are unchecked, as are films of Sb, Bi and compounds.", "properties": {"work of adhesion": {"bar": "missed, with an error in a change of 1.30 J/m² where at most 0.45 was allowed, on 4 independent changes where 8 were needed", "least_change_taken_as_resolved": "1.5 J/m²"}}}, "warnings": ["This face's ending names its highest atoms, or an ionic crystal's highest cation, which needn't make up its whole outer plane."], "work_of_adhesion_J_per_m2": 4.93, "work_to_part_J_per_m2": 4.93, "work_to_part_before_sides_relax_J_per_m2": 5.16, "work_to_part_by_PET_MAD_J_per_m2": 4.77, "given_back_as_sides_relax_J_per_m2": {"film": 0.1, "ceramic": 0.13}, "contact_angle_degrees": 75, "metal_surface_energy_J_per_m2": 3.91, "ceramic_surface_energy_mean_of_both_faces_J_per_m2": 2.76, "first_layer_above_highest_ceramic_atom_angstrom": 2.39, "first_layer_to_nearest_ceramic_atom": {"W–S": {"least_angstrom": 6.43, "mean_angstrom": 6.47, "film_atoms": 6, "film_atoms_near_the_least": 6, "near_means_within_angstrom": 0.35}, "W–Ti": {"least_angstrom": 2.59, "mean_angstrom": 2.75, "film_atoms": 6, "film_atoms_near_the_least": 6, "near_means_within_angstrom": 0.35}, "W–C": {"least_angstrom": 3.59, "mean_angstrom": 3.72, "film_atoms": 6, "film_atoms_near_the_least": 6, "near_means_within_angstrom": 0.35}}, "in_the_top_angstrom_of_a_cell_of_the_bare_face": "1 Ti", "area_angstrom2": 44.2, "film_principal_strains": [0.0317, 0.0108], "angle_as_laid_between_film_shortest_in_plane_bond_and_face_shortest_repeat_degrees": 19.1, "k_mesh": [5, 3, 1], "crystals": ["Ti₂SC is indexed in P63/mmc, with a = 3.195 Å, c = 11.201 Å, as DFT relaxed it. It started from the Crystallography Open Database's entry 9008971, which PET-MAD relaxed first."], "structure_relaxed_by_PET_MAD": {"cell_angstrom": [[-4.793, 2.767, 0.0], [-1.598, -8.302, 0.0], [0.0, 0.0, 29.586]], "elements": ["S", "S", "S", "S", "S", "Ti", "Ti", "Ti", "Ti", "Ti", "C", "C", "C", "C", "C", "Ti", "Ti", "Ti", "Ti", "Ti", "S", "S", "S", "S", "S", "Ti", "Ti", "Ti", "Ti", "Ti", "C", "C", "C", "C", "C", "Ti", "Ti", "Ti", "Ti", "Ti", "W", "W", "W", "W", "W", "W", "W", "W", "W", "W", "W", "W", "W", "W", "W", "W", "W", "W", "W", "W", "W", "W", "W", "W"], "positions_angstrom": [[-4.794, -4.612, 5.5], [-3.196, -1.845, 5.5], [-1.598, -4.612, 5.5], [-1.598, 0.922, 5.5], [-4.794, 0.922, 5.5], [-1.599, -6.457, 7.004], [-4.794, -0.922, 7.004], [-3.196, -3.69, 7.004], [-3.196, 1.845, 7.004], [-1.599, -0.922, 7.004], [-3.196, -5.534, 8.258], [-1.598, -2.767, 8.258], [-4.794, -2.767, 8.258], [-0.0, 0.0, 8.258], [-3.196, 0.0, 8.258], [-4.793, -4.612, 9.351], [-3.195, -1.845, 9.351], [-1.598, -4.612, 9.351], [-1.598, 0.922, 9.351], [-4.793, 0.922, 9.351], [-1.6, -6.457, 11.053], [-4.792, -0.924, 11.062], [-3.198, -3.691, 11.052], [-3.198, 1.84, 11.059], [-1.594, -0.929, 11.059], [-4.809, -4.619, 12.756], [-3.182, -1.855, 12.768], [-1.605, -4.602, 12.76], [-1.597, 0.922, 12.758], [-4.786, 0.914, 12.772], [-3.225, -5.547, 13.862], [-1.616, -2.795, 13.911], [-4.808, -2.744, 13.863], [-4.776, 2.79, 13.873], [-3.154, -0.027, 13.876], [-1.613, -6.396, 15.009], [-4.76, -0.884, 15.033], [-3.305, -3.743, 14.999], [-3.217, 1.79, 15.06], [-1.485, -0.947, 15.008], [-6.283, -7.532, 17.432], [-5.69, -4.835, 17.416], [-6.801, -10.41, 17.454], [-8.746, -6.171, 17.489], [-8.094, -3.447, 17.419], [-9.092, -8.92, 17.51], [-7.72, -8.272, 19.657], [-7.192, -5.507, 19.658], [-6.648, -2.764, 19.641], [-5.342, -9.638, 19.658], [-4.791, -6.866, 19.648], [-4.246, -4.131, 19.658], [-6.259, -7.58, 21.851], [-5.727, -4.813, 21.851], [-6.792, -10.348, 21.851], [-8.656, -6.197, 21.851], [-8.123, -3.429, 21.851], [-9.188, -8.964, 21.851], [-7.724, -8.272, 24.086], [-7.191, -5.505, 24.086], [-6.659, -2.737, 24.086], [-5.327, -9.656, 24.086], [-4.795, -6.888, 24.086], [-4.262, -4.121, 24.086]]}, "structure_relaxed_by_DFT": {"cell_angstrom": [[-4.793, 2.767, 0.0], [-1.598, -8.302, 0.0], [0.0, 0.0, 29.586]], "elements": ["S", "S", "S", "S", "S", "Ti", "Ti", "Ti", "Ti", "Ti", "C", "C", "C", "C", "C", "Ti", "Ti", "Ti", "Ti", "Ti", "S", "S", "S", "S", "S", "Ti", "Ti", "Ti", "Ti", "Ti", "C", "C", "C", "C", "C", "Ti", "Ti", "Ti", "Ti", "Ti", "W", "W", "W", "W", "W", "W", "W", "W", "W", "W", "W", "W", "W", "W", "W", "W", "W", "W", "W", "W", "W", "W", "W", "W"], "positions_angstrom": [[-4.794, -4.612, 5.5], [-3.196, -1.845, 5.5], [-1.598, -4.612, 5.5], [-1.598, 0.922, 5.5], [-4.794, 0.922, 5.5], [-1.599, -6.457, 7.004], [-4.794, -0.922, 7.004], [-3.196, -3.69, 7.004], [-3.196, 1.845, 7.004], [-1.599, -0.922, 7.004], [-3.196, -5.534, 8.258], [-1.598, -2.767, 8.258], [-4.794, -2.767, 8.258], [-0.0, 0.0, 8.258], [-3.196, 0.0, 8.258], [-4.793, -4.612, 9.351], [-3.195, -1.845, 9.351], [-1.598, -4.612, 9.351], [-1.598, 0.922, 9.351], [-4.793, 0.922, 9.351], [-1.606, -6.46, 11.044], [-4.798, -0.926, 11.055], [-3.203, -3.691, 11.041], [-3.205, 1.838, 11.052], [-1.598, -0.934, 11.05], [-4.816, -4.623, 12.727], [-3.195, -1.861, 12.743], [-1.618, -4.606, 12.731], [-1.609, 0.914, 12.727], [-4.79, 0.907, 12.731], [-3.23, -5.561, 13.837], [-1.629, -2.797, 13.872], [-4.828, -2.742, 13.842], [-4.784, 2.776, 13.844], [-3.165, -0.031, 13.852], [-1.629, -6.419, 14.955], [-4.784, -0.885, 14.974], [-3.329, -3.753, 14.962], [-3.222, 1.787, 15.01], [-1.505, -0.96, 14.956], [-6.284, -7.522, 17.387], [-5.67, -4.815, 17.362], [-6.77, -10.399, 17.396], [-8.721, -6.149, 17.434], [-8.08, -3.424, 17.372], [-9.061, -8.913, 17.44], [-7.707, -8.259, 19.587], [-7.176, -5.483, 19.59], [-6.631, -2.735, 19.566], [-5.316, -9.632, 19.586], [-4.781, -6.857, 19.57], [-4.234, -4.118, 19.582], [-6.243, -7.566, 21.779], [-5.71, -4.798, 21.779], [-6.775, -10.333, 21.779], [-8.639, -6.182, 21.779], [-8.107, -3.414, 21.779], [-9.172, -8.949, 21.779], [-7.707, -8.257, 24.014], [-7.175, -5.49, 24.014], [-6.642, -2.723, 24.014], [-5.311, -9.641, 24.014], [-4.778, -6.874, 24.014], [-4.246, -4.106, 24.014]]}, "run_times": ["search of a film's placings with PET-MAD (64 atoms): 40 s on 16 vCPUs (AMD EPYC).", "r²SCAN+rVV10 relaxation of a slab, 5 runs (24 to 64 atoms): 42 to 119 s each on 16 vCPUs (AMD EPYC, Intel Xeon)."]}